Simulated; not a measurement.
{"formula": "Mg2TeSe", "space_group": "Cm", "property": "point defect", "of": {"defect": "Te vacancy", "site": ["Te", "2a", 0.6741, 0, 0.5307]}, "method": {"name": "HSE06 supercell at one k-point, with the atoms held where r²SCAN+rVV10 left them after a search in PBEsol, and corrected for its size", "program": "VASP 6.6.1, with our DFT code for the band gap and the permittivities, and pydefect 0.10.1 for the correction", "known_error": "Seven anion vacancies' levels were 0.5 eV from measured ones on average."}, "notes": ["Charges from +2 to −2 were calculated, in a supercell of 48 atoms whose images lie 11.5 Å apart. There, at one mean-value k-point, away from Γ, VASP relaxed 14 defect structures with PBEsol, and then, with r²SCAN+rVV10, the best at each charge that the defect held. A relaxation stops, often at its first step in the second functional, once it is predicted to gain under 4 meV more in the first or 8 meV in the second, and that gain is counted. One that runs out of steps may have up to 50 meV left. The size correction (after Kumagai and Oba) uses a static permittivity of 7.0 to 7.1 by axis. Of two sites it is on the one that is lowest at a charge of +2, by 0.01 eV in PBEsol. Its other charges were started only there, and on another site its levels may differ.", "The remaining notes are on the crystal's structure and ground state.", "The gap in r²SCAN+rVV10 is typically 20 to 30% too narrow, by our tests.", "With spin–orbit coupling a gap in r²SCAN+rVV10 is usually too narrow, so it needn't be nearer the real one than the gap without."], "caution": "Some of these results are doubtful; see the notes after them.", "values": {"host_band_gap_eV": 3.01, "stable_charges": [2, 0, -1], "transition_levels": [{"charges": "+2/0", "above_valence_band_eV": 1.6, "below_conduction_band_eV": 1.41}, {"charges": "0/-1", "above_valence_band_eV": 2.93, "below_conduction_band_eV": 0.09}]}, "structure": {"cell": {"a": 14.476, "b": 4.377, "c": 7.567, "beta": 100.3}, "sites": [["Mg", "2a", 0, 0, 0], ["Mg", "2a", 0.2345, 0, 0.7426], ["Mg", "2a", 0.4795, 0, 0.4596], ["Mg", "2a", 0.7451, 0, 0.2121], ["Te", "2a", 0.4294, 0, 0.7971], ["Te", "2a", 0.6741, 0, 0.5307], ["Se", "2a", 0.1814, 0, 0.0488], ["Se", "2a", 0.9257, 0, 0.2862]], "relaxed_in": "r²SCAN+rVV10", "starting_structure": "a calculated one from the Alexandria database"}, "ground_state": {"method": "r²SCAN+rVV10", "program": "our DFT code", "energy_above_hull_meV_per_atom": 26, "magnetic_order": "none"}, "notes_on_the_results": {"notes": ["VASP then ran HSE06 on four of the defect's structures and on the perfect cell, with the atoms held. Those are the states that were stable in r²SCAN or might become so, and the hybrid hasn't tested any other charge. The valence-band top is the perfect cell's highest level, moved by r²SCAN's step from its k-point to the true top, and the gap of 3.0 eV is HSE06's by our DFT code. These values leave out spin–orbit coupling, which narrows the ground state's gap by 0.10 eV.", "As the Fermi level rises through the gap, the defect's charge goes from +2 to 0, then −1. (+2/0) lies 1.60 eV above the valence-band top and 1.41 eV below the conduction-band bottom. It takes more than one electron at once (negative U), and there the charge +1 lies 0.12 eV higher. (0/−1) lies 2.93 eV above the valence-band top and 0.09 eV below the conduction-band bottom.", "Counting from the valence-band top, the study from r²SCAN+rVV10's energies, in the same gap, has (+2/0) at 1.50 eV; (0/−1) at 2.87 eV.", "At a charge of +2, its 4 nearest Mg (at first 2.77 Å away) move about 0.6 Å outwards. At a charge of 0, its 4 nearest Mg (at first 2.77 Å away) move about 0.4 Å inwards. At a charge of −1, with one unpaired electron and 73% of the atoms' spin on four Mg and four Se, its 4 nearest Mg (at first 2.77 Å away) move by 0.5 to 0.7 Å inwards.", "The level (0/−1) lies so near the conduction-band bottom that the charge −1 may not be stable. HSE06 often makes so wide a gap too narrow, by a few tenths of an eV or, in the widest, by over 2 eV, so levels may lie further from one edge or both than is given, and one just inside the true gap may be missed.", "Another form of this crystal is 3 meV per atom lower, so this one may be unstable to a distortion that this supercell can't hold."]}, "run_times": {"this_property": ["Our DFT code, r²SCAN single point, 2 runs (8 atoms): 9 s (48 k-points) and 21 s (160 k-points) on 4 vCPUs (AMD EPYC).", "Our DFT code, r²SCAN single point with band energies, 3 runs (8 atoms, 48 k-points): from 12 s (bands at 16 k-points) to 26 s (bands at 97 k-points) on 4 vCPUs (AMD EPYC), summing to 50 s.", "Our DFT code, HSE06 single point with band energies (8 atoms, 48 k-points, bands at 1 k-point): 46 s on 16 vCPUs (AMD EPYC).", "Our DFT code, r²SCAN single point with band energies (8 atoms, 80 k-points, bands at 4 k-points): 24 s on 4 vCPUs (Intel Xeon).", "Our DFT code, r²SCAN DFPT Γ-point phonons, permittivity and Born charges with their ground state (8 atoms, 72 k-points, further k-points of its own for the field's response): 55 s on 16 vCPUs (Intel Xeon).", "pydefect, finite-size charge corrections, 18 runs: 2 to 3 s each on 4 vCPUs, summing to 38 s.", "Its runs, timed or not, include those on the perfect crystal, and the semilocal search for the defect's structures."]}}